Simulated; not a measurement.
{"reaction": "[Cd(NH₂OH)(H₂O)₅]²⁺ + NH₂OH ⇌ [Cd(NH₂OH)₂(H₂O)₅]²⁺", "what": "Binding of NH₂OH, to give Cd(II) with 2 × hydroxylamine, at a net charge of +2", "ligand": {"name": "hydroxylamine", "as_a_neutral_molecule": "NH₂OH", "SMILES_without_its_movable_protons,_and_with_its_donors_numbered": "[NH2:1][O-:2]"}, "about": "An equilibrium in water at 25 °C and infinite dilution, of the sort that decides what wet etches, cleans and polishes dissolve and keep in solution. A complex here has one central atom, and is given in its lowest form found, with whatever number of bound waters that has. Ions and ligands are crossed to fill series, so many of these species would really precipitate, polymerise or react further, or form too slowly to be seen, and none of that is considered.", "series": ["Binding of NH₂OH, to give M(II) with 2 × hydroxylamine, at a net charge of +2", "Binding of L, with a charge of 0, to give Cd(II) with 2 × L, at a net charge of +2", "Binding of NH₂OH, to give Cd(II) with n × hydroxylamine, at a net charge of +2"], "method": {"solvent": "There are two models of the water, both inside a continuum. The fuller one gives each solute 12 explicit outer waters, beyond any that are bound to its centre. The other has no outer waters. The continuum has no hydrogen bonds, and hydrates small or highly charged ions too weakly, so without outer waters a reaction that neutralises charge is often too favourable by many powers of ten.", "structures": "The learned potential OrbMol-v2, with a cheap continuum and corrections from DFT, searched the number of bound waters, the donors, the protons' places, the shape and the conformation. The lowest forms were then relaxed in B3LYP-D4 by PySCF, in C-PCM water with SMD's radii, with def2-SVP on H to F, def2-TZVP on heavier atoms (less the main groups' f functions), and diffuse functions on N, chalcogens and halogens. They were ranked by their free energy in ωB97M-V, the main method, less 8 kJ/mol for each bound water, which is our estimate of its gain from outer waters. The lowest was given outer waters, as were any close second and any likely form with one or two more bound waters, which may last only among outer ones. The lowest of those was then taken, by that method and the potential's vibrations, or by DFT's own where those were in doubt. It's used in every method. The model with no outer waters uses the form from which that cluster was begun, which needn't be its own lowest. Except under its clusters, a species is described below as it is with no outer waters.", "outer_waters": "The learned potential searched about 250 arrangements of the outer waters on that form, and B3LYP-D4 relaxed the whole of the likeliest cluster in which the solute keeps its protons and ligands. Its vibrations are from one-sided differences of DFT's forces, less the potential's estimate of their anharmonic error. A solute X has the chemical potential of X(H₂O)₁₂, less that of (H₂O)₁₂ at a twelfth of the liquid's concentration. One minimum so stands for the liquid's many arrangements. Bound waters may come off as it relaxes, which leaves more than 12 outer ones, and those further ones are subtracted at water's own chemical potential. The solute's conformation isn't searched again among the waters, so it may keep an inner hydrogen bond that they would really open. A free ligand, or an ion with only water's ligands, usually has the mean of two or three independent searches. Any CCSD(T) value with outer waters is ωB97M-V's, plus what CCSD(T) changes in the reaction without them, in which each proton is for this counted as H₃O⁺ less H₂O. There is none if a species has another form among the waters.", "free_energies": "All methods share the terms for nuclear motion: a rigid rotor with B3LYP-D4's unscaled harmonic vibrations, from differences of its forces, with Grimme's free-rotor entropy for modes under about 100 cm⁻¹. Small imaginary wavenumbers, which waters' nearly free turns often give, count as real. The terms include the spin's multiplicity and the symmetry number, which for a complex and its clusters is that of its donors on the nearest ideal polyhedron, halved if it's chiral and its ligand isn't. A linear complex has the whole molecule's, if that is larger. Other forms, conformers and orbital degeneracy aren't counted. Solutes are at 1 mol/L, and water is the pure liquid.", "energies": "Final energies are single points by PySCF, in the def2-TZVPD basis with density fitting, in SMD's continuum of water at 25 °C, with SMD18's radii for Br and I and at least 2 Å for each metal. Elements past Kr have def2's scalar-relativistic core potentials, and there is no other relativity, no spin–orbit coupling and no counterpoise correction. The second continuum is C-PCM, with 1.2 times the van der Waals radii (1.32 Å for H, and at least 2.4 Å for metals) and no surface tensions. The values in a vacuum are on the same structures. There most ions with two or more negative charges don't bind their last electrons, which only the basis holds in. CCSD(T) is a composite estimate of its basis limit in a vacuum, with ωB97M-V's solvation energy added: Hartree–Fock in quadruple zeta, MP2's correlation extrapolated from triple and quadruple zeta (both by PySCF), and Psi4's DLPNO-CCSD(T) less its local MP2 in triple zeta, with its normal cut-offs, but for a tight one on pairs and looser ones on triples. The bases are jun-cc-pV(n+d)Z for H, B to F and Al to Cl, cc-pwCVnZ for the d block, and aug-cc-pwCVnZ less its highest diffuse shell for the heavier p block, with core potentials from Cu on. The d block's outer cores and the heavier p block's d shells are correlated, and other cores are frozen. On 14 small reactions of ours, the local approximation was 0.014 eV (0.6% of their mean size) from canonical CCSD(T) on average, and at most 0.04 eV (3%), and bound every complex a little too weakly.", "water": "With outer waters, a water molecule's chemical potential is the step from (H₂O)₁₂ to (H₂O)₁₃, by the means of about 16 searches of each. Without them, it's that of one molecule in the continuum, at 55.34 mol/L.", "properties": "Charges, spins and Wiberg's bond orders are of ωB97M-V's orbitals in SMD, in intrinsic atomic orbitals that are built on the free atoms' Hartree–Fock orbitals. The frontier levels are that calculation's too, where the lowest empty one is often a diffuse state, and the dipole is about the centre of mass.", "tests": "Of 464 species that were searched again with twice the starts, 13 came out over 14 kJ/mol lower with outer waters, which is 2.5 powers of ten in a constant, and 13 as much higher. The largest fall was 25 kJ/mol. Of 925 searches of outer waters on ions that had several, 1 ended over 25 kJ/mol above their middle one, or the lower of two. Such a stray is left out, but wouldn't be noticed in a complex with a ligand, which nearly always has only one. In 189 reactions with no outer waters, ωB97M-V/def2-QZVPPD was 2.9 kJ/mol from the main method on average (4.2% of their free energies' mean size). In 189 reactions with no outer waters, ωB97M-V by Psi4 was 0.9 kJ/mol from the main method on average (1.3% of their free energies' mean size).", "runs": "The runs below include those on rival forms, whose warnings needn't apply to the forms that are used."}, "results": [{"model": "with 12 outer waters", "equation": "[Cd(NH₂OH)(H₂O)₅]²⁺ + NH₂OH ⇌ [Cd(NH₂OH)₂(H₂O)₅]²⁺", "known_error": "Against 553 binding constants that were measured, or follow from measured constants, ωB97M-V's values with 12 outer waters were 2.5 powers of ten off on average (50% of their mean size), with a mean error of +1.8. The other methods' average misses were: PBE0-D3(BJ) 3.3, r²SCAN-D4 2.9, CCSD(T) 2.5 (on 131). Between like-charged cases that differ only in the ion or the ligand, the 2741 changes were off by 67% of their measured mean size, and 92% of the 1754 of a power of ten or more had the right sign. Within one oxidation state, the 2708 changes were off by 67% of their measured mean size, and 92% of the 1736 of a power of ten or more had the right sign. The check of ωB97M-V, whose marks were 2 powers of ten, 50% and 85%, was missed. For the 270 with a ligand that we class, like this one, as binding by one donor, the mean error was +0.3, with a standard deviation of 1.9. For the 78 with this case's charges, the mean error was +2.4, with a standard deviation of 1.8. For the 25 with this ion, the mean error was +1.1, with a standard deviation of 2.6. Too few have this ligand to give an error for those.", "scatter": "Independent searches of one solute's outer waters scatter by about 6 kJ/mol, which here is a standard deviation of about 1.5 in the value.", "log₁₀ K of binding": {"ωB97M-V": 0.8, "PBE0-D3(BJ)": -0.7, "r²SCAN-D4": 0.4, "CCSD(T)": -0.2}, "agreement": "The 4 methods differ in sign, and span 1.5. They share the structures and the model of the water, whose errors aren't in that spread."}, {"model": "with no outer waters", "equation": "[Cd(NH₂OH)(H₂O)₅]²⁺ + NH₂OH ⇌ [Cd(NH₂OH)₂(H₂O)₅]²⁺", "known_error": "Against 553 binding constants that were measured, or follow from measured constants, ωB97M-V's values with no outer waters were 9.3 powers of ten off on average (185% of their mean size), with a mean error of +9.3. The other methods' average misses were: PBE0-D3(BJ) 10.0, r²SCAN-D4 10.1, LC-ωPBE-D3(BJ) 10.4, CCSD(T) 9.1 (on 188). Between like-charged cases that differ only in the ion or the ligand, the 2741 changes were off by 121% of their measured mean size, and 93% of the 1754 of a power of ten or more had the right sign. Within one oxidation state, the 2708 changes were off by 120% of their measured mean size, and 93% of the 1736 of a power of ten or more had the right sign. The check of ωB97M-V, whose marks were 2 powers of ten, 50% and 85%, was missed. For the 270 with a ligand that we class, like this one, as binding by one donor, the mean error was +6.9, with a standard deviation of 5.1. For the 78 with this case's charges, the mean error was +4.3, with a standard deviation of 3.5. For the 25 with this ion, the mean error was +6.9, with a standard deviation of 4.5. Too few have this ligand to give an error for those.", "log₁₀ K of binding": {"ωB97M-V": -0.8, "PBE0-D3(BJ)": 0.3, "r²SCAN-D4": 1.5, "LC-ωPBE-D3(BJ)": -0.6, "CCSD(T)": -1.8}, "agreement": "The 5 methods differ in sign, and span 3.3. They share the structures and the model of the water, whose errors aren't in that spread.", "in_another_continuum": {"ωB97M-V in C-PCM": -0.3}}], "free_energy's_parts_kJ_per_mol": {"ωB97M-V energy in a vacuum": -57.5, "ωB97M-V SMD solvation": 9.0, "B3LYP-D4 nuclear motion, with spin and symmetry": 52.9, "total with no outer waters": 4.3, "ωB97M-V change to the model with outer waters": -9.1, "total with 12 outer waters": -4.8}, "species": [{"species": "[Cd(NH₂OH)(H₂O)₅]²⁺", "spin": "singlet", "coordination_number": 6, "shape": "octahedral", "opposite_each_other": ["H₂O and H₂O", "H₂O and H₂O", "H₂O and amine N of NH₂OH"], "bonds_to_the_centre": [{"donor": "amine N of NH₂OH", "B3LYP-D4_lengths_Å": [2.337], "ωB97M-V_bond_orders": [0.16]}, {"donor": "H₂O", "B3LYP-D4_lengths_Å": [2.334, 2.346, 2.358, 2.363, 2.371], "ωB97M-V_bond_orders": [0.11, 0.1, 0.1, 0.1, 0.1]}], "ωB97M-V_charges_e": {"Cd": 1.58, "NH₂OH": 0.13, "H₂O, on average": 0.06}, "the_ligands'_movable_protons_are_on": {"O on N": 1}, "most_positive_proton": {"on": "O", "ωB97M-V_charge_e": 0.433, "B3LYP-D4_bond_length_Å": 0.971}, "ωB97M-V_levels_eV": {"highest filled": -11.158, "lowest empty": 0.289}, "ωB97M-V_dipole_D": 3.84, "ωB97M-V_SMD_solvation_energy_kJ_per_mol": -868.5, "CCSD_T1_diagnostic": 0.01, "B3LYP-D4_zero_point_energy_kJ_per_mol": 426.3, "symmetry_number": 4, "searched": {"relaxations by the learned potential": 528, "constitutions ranked by DFT": 56, "forms that DFT began to relax": 11}, "other_forms": [{"form": "[Cd(NH₂OH)(H₂O)₆]²⁺", "spin": "singlet", "shape": "pentagonal bipyramidal", "donors": {"amine N of NH₂OH": 1, "H₂O": 6}, "the_ligands'_movable_protons_are_on": {"O on N": 1}, "free_energy_above_it_with_no_outer_waters_kJ_per_mol": {"ωB97M-V": 10.6, "PBE0-D3(BJ)": 15.2, "r²SCAN-D4": 7.8, "LC-ωPBE-D3(BJ)": 17.7}}, {"form": "[Cd(NH₂OH)(H₂O)₄]²⁺", "spin": "singlet", "shape": "trigonal bipyramidal", "donors": {"amine N of NH₂OH": 1, "H₂O": 4}, "the_ligands'_movable_protons_are_on": {"O on N": 1}, "free_energy_above_it_with_no_outer_waters_kJ_per_mol": {"ωB97M-V": 11.5, "PBE0-D3(BJ)": 9.1, "r²SCAN-D4": 15.2, "LC-ωPBE-D3(BJ)": 7.5}}], "forms_compared_with_outer_waters": {"about": "Each is from its own search, and as DFT left it. Their free energies are by ωB97M-V and the learned potential's vibrations, and are unsure by about 10 kJ/mol. ", "forms": [{"form": "[Cd(NH₂OH)(H₂O)₅]²⁺", "spin": "singlet", "shape": "octahedral", "donors": {"amine N of NH₂OH": 1, "H₂O": 5}, "the_ligands'_movable_protons_are_on": {"O on N": 1}, "free_energy_kJ_per_mol": 0}, {"form": "[Cd(NH₂OH)(H₂O)₆]²⁺", "spin": "singlet", "shape": "capped trigonal prismatic", "donors": {"amine N of NH₂OH": 1, "H₂O": 6}, "the_ligands'_movable_protons_are_on": {"O on N": 1}, "free_energy_kJ_per_mol": 17}]}, "its_clusters_with_outer_waters": [{"hydrogen_bonds_given_to_the_outer_waters": 11, "hydrogen_bonds_taken_from_them": 4, "ωB97M-V_charge_on_them_e": 0.5, "B3LYP-D4_bonds_to_the_centre_Å": {"amine N of NH₂OH": [2.355], "H₂O": [2.296, 2.351, 2.374, 2.387, 2.43]}, "ωB97M-V_chemical_potential_less_that_with_no_outer_waters_kJ_per_mol": -20.8}]}, {"species": "NH₂OH", "spin": "singlet", "the_ligands'_movable_protons_are_on": {"O on N": 1}, "most_positive_proton": {"on": "O", "ωB97M-V_charge_e": 0.421, "B3LYP-D4_bond_length_Å": 0.969}, "ωB97M-V_most_negative_donor's_charge_e": -0.55, "ωB97M-V_levels_eV": {"highest filled": -10.035, "lowest empty": 1.509}, "ωB97M-V_dipole_D": 0.78, "ωB97M-V_SMD_solvation_energy_kJ_per_mol": -21.9, "CCSD_T1_diagnostic": 0.0104, "B3LYP-D4_zero_point_energy_kJ_per_mol": 104.1, "symmetry_number": 1, "searched": {"relaxations by the learned potential": 132, "constitutions ranked by DFT": 2, "forms that DFT began to relax": 3}, "its_clusters_with_outer_waters": [{"hydrogen_bonds_given_to_the_outer_waters": 2, "hydrogen_bonds_taken_from_them": 2, "ωB97M-V_charge_on_them_e": -0.06, "ωB97M-V_chemical_potential_less_that_with_no_outer_waters_kJ_per_mol": 6.5}, {"hydrogen_bonds_given_to_the_outer_waters": 2, "hydrogen_bonds_taken_from_them": 2, "ωB97M-V_charge_on_them_e": -0.05, "ωB97M-V_chemical_potential_less_that_with_no_outer_waters_kJ_per_mol": 9.8}, {"hydrogen_bonds_given_to_the_outer_waters": 1, "hydrogen_bonds_taken_from_them": 2, "ωB97M-V_charge_on_them_e": -0.06, "ωB97M-V_chemical_potential_less_that_with_no_outer_waters_kJ_per_mol": 15.2}]}, {"species": "[Cd(NH₂OH)₂(H₂O)₅]²⁺", "spin": "singlet", "coordination_number": 7, "shape": "distorted pentagonal bipyramidal", "opposite_each_other": ["H₂O and H₂O", "H₂O and amine N of NH₂OH"], "bonds_to_the_centre": [{"donor": "amine N of NH₂OH", "B3LYP-D4_lengths_Å": [2.326], "ωB97M-V_bond_orders": [0.18]}, {"donor": "O on N of NH₂OH", "B3LYP-D4_lengths_Å": [2.464], "ωB97M-V_bond_orders": [0.08]}, {"donor": "H₂O", "B3LYP-D4_lengths_Å": [2.328, 2.403, 2.411, 2.494, 2.521], "ωB97M-V_bond_orders": [0.11, 0.09, 0.09, 0.07, 0.06]}], "ωB97M-V_charges_e": {"Cd": 1.57, "NH₂OH, on average": 0.09, "H₂O, on average": 0.05}, "the_ligands'_movable_protons_are_on": {"amine N": 1, "O on N": 1}, "most_positive_proton": {"on": "O", "ωB97M-V_charge_e": 0.433, "B3LYP-D4_bond_length_Å": 0.971}, "ωB97M-V_levels_eV": {"highest filled": -10.261, "lowest empty": 0.332}, "ωB97M-V_dipole_D": 7.96, "ωB97M-V_SMD_solvation_energy_kJ_per_mol": -881.4, "CCSD_T1_diagnostic": 0.0108, "B3LYP-D4_zero_point_energy_kJ_per_mol": 543.7, "symmetry_number": 1, "searched": {"relaxations by the learned potential": 220, "constitutions ranked by DFT": 32, "forms that DFT began to relax": 9}, "other_forms": [{"form": "[Cd(NH₂OH)₂(H₂O)₄]²⁺", "spin": "singlet", "shape": "octahedral", "donors": {"amine N of NH₂OH": 2, "H₂O": 4}, "the_ligands'_movable_protons_are_on": {"O on N": 2}, "free_energy_above_it_with_no_outer_waters_kJ_per_mol": {"ωB97M-V": -8.4, "PBE0-D3(BJ)": -5.5, "r²SCAN-D4": 3.5, "LC-ωPBE-D3(BJ)": -10.0}}, {"form": "[Cd(NH₂OH)₂(H₂O)₃]²⁺", "spin": "singlet", "shape": "trigonal bipyramidal", "donors": {"amine N of NH₂OH": 2, "H₂O": 3}, "the_ligands'_movable_protons_are_on": {"O on N": 2}, "free_energy_above_it_with_no_outer_waters_kJ_per_mol": {"ωB97M-V": -3.0, "PBE0-D3(BJ)": -3.1, "r²SCAN-D4": 12.3, "LC-ωPBE-D3(BJ)": -9.3}}], "B3LYP-D4_harmonic_wavenumbers_cm⁻¹": "15i 32 38 44 58 73 74 76 85 94 97 105 116 121 145 168 180 192 215 221 240 244 255 288 291 308 338 340 359 370 372 394 411 418 466 493 512 528 709 863 1004 1062 1186 1204 1216 1312 1520 1560 1567 1570 1572 1575 1577 1585 1612 1627 3085 3230 3399 3450 3450 3494 3525 3749 3754 3757 3758 3810 3827 3833 3837 3838", "B3LYP-D4_atoms_Å": "Cd 0.000 0.000 0.000; N 2.366 1.437 -1.781; O 2.255 0.837 -0.535; H 2.167 2.448 -1.725; H 1.685 1.005 -2.438; N 1.289 -1.931 0.150; O 2.611 -1.739 -0.329; H 0.878 -2.688 -0.405; H 1.360 -2.278 1.112; O -1.186 -0.454 2.041; O -1.982 -1.198 -0.668; O 0.202 -0.162 -2.508; O 0.963 1.609 1.644; O -1.034 1.983 -0.645; H 3.317 1.328 -2.166; H 2.649 -0.751 -0.502; H -1.483 -1.376 2.101; H -0.624 -0.320 2.821; H -2.146 -1.113 -1.621; H -2.788 -0.865 -0.242; H 0.381 -1.063 -2.819; H -0.581 0.130 -3.002; H 1.718 1.647 1.013; H 1.314 1.182 2.441; H -1.849 1.831 -1.152; H -1.304 2.522 0.116", "forms_compared_with_outer_waters": {"about": "Each is from its own search, and as DFT left it. Their free energies are by ωB97M-V and the learned potential's vibrations, and are unsure by about 10 kJ/mol. ", "forms": [{"form": "[Cd(NH₂OH)₂(H₂O)₅]²⁺", "spin": "singlet", "shape": "capped trigonal prismatic", "donors": {"O on N of NH₂OH": 1, "amine N of NH₂OH": 1, "H₂O": 5}, "the_ligands'_movable_protons_are_on": {"amine N": 1, "O on N": 1}, "free_energy_kJ_per_mol": 0}, {"form": "[Cd(NH₂OH)₂(H₂O)₄]²⁺", "spin": "singlet", "shape": "octahedral", "donors": {"amine N of NH₂OH": 2, "H₂O": 4}, "the_ligands'_movable_protons_are_on": {"O on N": 2}, "free_energy_kJ_per_mol": 7}]}, "its_clusters_with_outer_waters": [{"hydrogen_bonds_given_to_the_outer_waters": 12, "hydrogen_bonds_taken_from_them": 4, "ωB97M-V_charge_on_them_e": 0.42, "B3LYP-D4_bonds_to_the_centre_Å": {"amine N of NH₂OH": [2.366], "O on N of NH₂OH": [2.438], "H₂O": [2.379, 2.392, 2.425, 2.522, 2.531]}, "ωB97M-V_chemical_potential_less_that_with_no_outer_waters_kJ_per_mol": -19.4}], "the_first_cluster's_B3LYP-D4_atoms_Å": "Cd 0.000 0.000 0.000; N 2.043 1.133 -2.150; O 2.125 0.903 -0.781; H 1.401 1.919 -2.333; H 1.640 0.293 -2.605; N 1.577 -1.638 0.655; O 2.910 -1.298 0.287; H 1.371 -2.543 0.220; H 1.579 -1.777 1.669; O -1.055 -0.930 2.093; O -2.169 -0.790 -0.574; O 0.372 -1.106 -2.246; O 0.291 1.639 1.764; O -0.655 1.954 -1.215; H 2.989 1.345 -2.544; H 2.780 -0.462 -0.261; H -1.202 -1.874 1.892; H -0.359 -0.887 2.779; H -2.235 -0.860 -1.554; H -2.825 -0.089 -0.316; H 0.389 -2.064 -2.005; H -0.450 -0.987 -2.768; H 1.125 2.137 1.587; H 0.479 1.123 2.582; H -1.380 1.828 -1.865; H -1.073 2.512 -0.518; O -3.048 1.732 -2.671; H -3.495 1.657 -1.791; H -3.445 2.490 -3.124; O 2.771 2.569 1.114; H 3.095 3.453 0.889; H 2.628 2.077 0.253; O 0.339 -3.669 -1.248; H 0.246 -4.463 -1.796; H -0.448 -3.658 -0.649; O -1.909 3.039 0.982; H -1.963 3.983 1.257; H -1.171 2.627 1.486; O -2.138 -0.708 -3.347; H -2.558 0.185 -3.311; H -2.706 -1.265 -3.899; O -1.710 -3.228 0.527; H -2.464 -3.827 0.630; H -2.066 -2.410 0.103; O -2.140 5.702 1.684; H -1.441 6.255 1.301; H -2.073 5.857 2.640; O 4.691 1.594 -3.044; H 4.903 2.522 -3.231; H 5.315 1.339 -2.346; O -3.766 1.326 -0.076; H -3.203 1.980 0.404; H -4.641 1.306 0.376; O 3.528 0.272 2.587; H 3.384 1.152 2.179; H 3.495 -0.340 1.821; O -6.234 1.276 1.161; H -6.936 0.937 0.582; H -6.254 0.688 1.934; O 1.077 -0.139 3.726; H 1.100 0.052 4.675; H 2.012 -0.044 3.401"}], "run_times": ["a search by a learned potential (OrbMol-v2, with a cheap continuum), with single points by B3LYP-D4 in C-PCM water in PySCF, 3 runs (3 to 24 atoms): 18 to 365 s each on 8 vCPUs (AMD EPYC).", "relaxation of the likeliest forms by B3LYP-D4 in C-PCM water, in PySCF, 4 runs (18 to 27 atoms): 179 to 1,116 s each on 8 vCPUs (AMD EPYC).", "a search by a learned potential (OrbMol-v2, with a cheap continuum), with single points and forces by B3LYP-D4 in C-PCM water in PySCF, 2 runs (24 to 27 atoms): 509 to 603 s each on 8 vCPUs (AMD EPYC, Intel Xeon).", "relaxation of the likeliest forms by B3LYP-D4 in C-PCM water, in PySCF, 2 runs (3 to 5 atoms): 17 to 33 s each on 4 vCPUs (AMD EPYC).", "vibrations by B3LYP-D4 in C-PCM water, in PySCF, 2 runs (3 to 5 atoms): 5 to 11 s each on 4 vCPUs (AMD EPYC).", "def2-TZVPD single points in PySCF, in four functionals in SMD water, and in ωB97M-V also in C-PCM and a vacuum, 12 runs (3 to 26 atoms): 11 to 852 s each on 4 vCPUs (AMD EPYC, Intel Xeon).", "vibrations by B3LYP-D4 in C-PCM water, in PySCF, 6 runs (18 to 26 atoms): 223 to 988 s each on 16 vCPUs (AMD EPYC, Intel Xeon).", "a search of outer waters by a learned potential (OrbMol-v2, with a cheap continuum), 7 runs (41 to 62 atoms): 557 to 1,220 s each on 32 vCPUs (AMD EPYC, Intel Xeon).", "relaxation with outer waters by B3LYP-D4 in C-PCM water, in PySCF, 7 runs (41 to 62 atoms): 406 to 1,335 s each on 16 vCPUs (AMD EPYC).", "def2-TZVPD single points in PySCF, in three functionals in SMD water (57 atoms): 1,126 s on 16 vCPUs (AMD EPYC).", "def2-TZVPD single points in PySCF, in three functionals in SMD water, 3 runs (59 to 62 atoms): 632 to 886 s each on 32 vCPUs (AMD EPYC, Intel Xeon).", "vibrations with outer waters by B3LYP-D4 in C-PCM water, in PySCF, 8 runs (41 to 62 atoms): 809 to 2,389 s each on 32 vCPUs (AMD EPYC, Intel Xeon).", "def2-TZVPD single points in PySCF, in three functionals in SMD water, 3 runs (41 atoms): 702 to 901 s each on 8 vCPUs (AMD EPYC, Intel Xeon).", "a search by a learned potential (OrbMol-v2, with a cheap continuum), with single points and forces by B3LYP-D4 in C-PCM water in PySCF (26 atoms): 596 s on 16 vCPUs (AMD EPYC)."]}